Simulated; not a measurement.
{"formula": "Sc2CoGaSe", "space_group": "P4/nmm", "property": "plasma frequency and Fermi velocity", "method": {"name": "r²SCAN", "program": "The DFT code and BoltzTraP2 26.3.1", "known_error": "In our tests on 28 metals, its plasma frequencies missed the measured ones by 13% in the median and were mostly too high, most of all in the magnets Fe and FeSn, at 1.7 and 2.6 times the measured."}, "notes": ["BoltzTraP2 interpolated the bands from 180 irreducible k-points. The sums over the Fermi surface are at 300 K, without spin–orbit coupling. The plasma frequency is Drude's, unscreened. All electrons are taken to have one mean free path λ, which isn't calculated. Correlations that make electrons heavier are left out.", "These are the figures of the magnetic order that is given, and can change much with that order.", "The remaining notes are on the crystal's structure and ground state.", "r²SCAN can give a metal moments that are too large, or that the real one lacks, and can choose the wrong order."], "structure": {"origin_choice": 2, "cell": {"a": 3.942, "c": 11.632}, "sites": [["Sc", "2c", 0.25, 0.25, 0.1576], ["Sc", "2c", 0.25, 0.25, 0.6289], ["Co", "2a", 0.75, 0.25, 0], ["Ga", "2c", 0.25, 0.25, 0.8772], ["Se", "2c", 0.25, 0.25, 0.3921]], "relaxed_in": "r²SCAN", "starting_structure": "a calculated one from the Alexandria database"}, "values": {"plasma_frequency_eV": 2.64, "rms_fermi_velocity_1e5_m_per_s": 3.27, "resistivity_times_mean_free_path_1e-16_ohm_m2": 24.0, "lowest_plasma_frequency_eV": 1.6, "highest_plasma_frequency_eV": 3.03, "resistivity_times_mean_free_path_along_best_axis_1e-16_ohm_m2": 18.1, "resistivity_times_mean_free_path_along_worst_axis_1e-16_ohm_m2": 68.6}, "ground_state": {"method": "r²SCAN", "program": "dft", "energy_above_hull_meV_per_atom": 18, "magnetic_order": "antiferromagnetic"}, "notes_on_the_results": {"notes": ["The plasma frequency is 3.03 eV in the ab plane and 1.60 along c, with a root mean square of 2.64. On their own k-mesh, these sums have 0.45 states per eV and atom at the Fermi level.", "The resistivity times λ is 18.1 × 10⁻¹⁶ Ω m² in the ab plane and 68.6 along c, with a harmonic mean of 24.0."]}, "run_times": {"this_property": ["r²SCAN single point with band energies, 5 runs (20 atoms, 324 k-points, spin-polarised): from 70 s (bands at 77 k-points) to 2.8 min (bands at 320 k-points) on 16 vCPUs (AMD EPYC), summing to 9.2 min.", "BoltzTraP2, band interpolation and Boltzmann transport, 3 runs (20 atoms): from 5 s (24 bands, 36 irreducible k-points) to 8 s (28 bands, 77 irreducible k-points) on 4 vCPUs (Intel Xeon), summing to 20 s.", "Together these used 2.5 vCPU-hours."]}}